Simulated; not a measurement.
{"material": "amorphous Fe₇₄Al₁₃B₁₃", "nominal_atomic_percent": {"Al": 13.0, "B": 13.0, "Fe": 74.0}, "how_its_cells_were_made": "The learned potential PET-OMat-S 1.0 cooled 4 melts of about 100 atoms (starting temperature 2400 to 2700 K) at 65 to 73 K/ps, with its pressure corrected to DFT's, to 45% of their starting temperature, and then to 300 K in a few ps. VASP, in r²SCAN at one k-point, with collinear spin from a ferromagnetic start, then relaxed each glass's atoms and volume at 0 K. So fast a quench leaves more disorder than a real glass has, and the composition may really crystallise or unmix.", "cell": "Number 4 of 4. One cell's values scatter about the glass's.", "atoms_in_the_cell": {"Al": 13, "B": 13, "Fe": 74}, "structure": {"method": "A learned potential's quench, relaxed in r²SCAN by VASP.", "cubic_cell_side_angstrom": 10.449, "positions_angstrom": {"Al": [[6.5, 9.31, 3.16], [4.47, 3.0, 2.68], [3.43, 8.96, 1.64], [8.34, 0.68, 4.21], [0.58, 7.12, 9.06], [8.49, 4.36, 1.26], [2.01, 1.84, 6.93], [4.64, 4.95, 9.73], [0.93, 5.0, 1.81], [7.46, 9.2, 5.88], [5.74, 0.93, 1.38], [8.94, 6.87, 5.42], [9.68, 8.94, 1.5]], "B": [[6.74, 1.61, 8.35], [3.95, 8.27, 8.54], [4.32, 8.76, 3.66], [10.31, 10.01, 4.76], [3.42, 0.49, 5.67], [4.33, 7.38, 4.68], [9.08, 2.04, 1.45], [7.75, 6.96, 9.69], [1.5, 4.65, 5.79], [1.46, 3.45, 9.58], [0.98, 9.82, 6.23], [6.96, 7.0, 6.75], [5.62, 8.64, 9.07]], "Fe": [[8.0, 0.22, 1.68], [2.41, 4.31, 3.78], [8.43, 5.1, 3.79], [6.74, 8.31, 0.46], [5.18, 7.23, 2.5], [7.43, 8.44, 8.17], [0.39, 5.44, 4.36], [5.9, 10.28, 7.67], [8.8, 6.34, 8.01], [5.11, 5.72, 6.51], [3.37, 1.03, 1.11], [4.65, 1.82, 6.87], [8.98, 8.81, 3.87], [1.37, 7.5, 1.03], [3.51, 2.28, 4.75], [2.7, 6.38, 5.66], [8.35, 3.01, 4.98], [5.17, 10.03, 5.34], [3.9, 5.34, 1.7], [10.0, 4.51, 9.48], [3.42, 4.01, 6.31], [9.97, 1.14, 6.27], [4.98, 1.77, 9.46], [7.52, 4.77, 9.39], [1.28, 9.25, 3.0], [7.44, 4.98, 6.46], [7.41, 2.57, 2.58], [3.75, 0.32, 3.39], [3.32, 3.33, 8.63], [2.95, 8.95, 5.22], [6.93, 10.43, 9.84], [5.92, 3.56, 7.97], [0.0, 2.28, 8.5], [0.41, 2.74, 0.72], [5.97, 1.38, 4.04], [8.53, 0.4, 8.08], [4.45, 5.34, 4.19], [7.77, 7.09, 2.5], [0.73, 8.05, 4.97], [8.28, 3.0, 7.76], [6.47, 6.79, 4.63], [2.04, 8.26, 7.3], [5.84, 3.58, 5.15], [9.79, 8.71, 7.05], [1.61, 0.58, 4.7], [5.07, 8.1, 6.79], [10.26, 0.78, 2.68], [6.01, 6.6, 8.62], [1.91, 2.09, 2.68], [7.79, 2.29, 10.18], [2.46, 6.95, 3.25], [6.41, 5.99, 0.7], [9.82, 4.28, 6.38], [2.93, 3.32, 0.65], [1.32, 10.34, 0.84], [9.11, 8.78, 9.63], [2.16, 5.46, 10.17], [5.92, 3.5, 0.71], [9.96, 3.23, 3.07], [4.41, 9.93, 10.0], [10.21, 7.02, 2.88], [2.32, 8.81, 9.7], [2.21, 1.36, 9.48], [0.55, 6.41, 6.73], [0.71, 10.23, 8.35], [4.28, 7.32, 0.0], [1.46, 4.57, 7.82], [6.32, 4.82, 2.82], [3.17, 6.33, 8.18], [3.42, 10.23, 7.68], [0.82, 2.83, 4.97], [7.06, 1.45, 6.25], [9.72, 0.68, 10.36], [9.32, 6.59, 0.45]]}}, "density": {"method": "The volume that VASP's r²SCAN gave after the learned potential's quench.", "known_error": "Against 31 measured amorphous metals it was 3% high on average, and its root-mean-square error in a change was 9%.", "g_per_cm3": 6.73}}